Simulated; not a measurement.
{"formula": "PdVTe4", "space_group": "Cm", "property": "orbital make-up of the electronic states", "method": {"name": "r²SCAN+rVV10, with Löwdin's projections of the states", "program": "our DFT code", "known_error": "In our tests on 61 crystals, our DFT code and VASP agreed within 0.05 eV on a centre and 1 point on a share nine times in ten, but another choice of orbitals often changes a share by 10 to 60% of itself, and typically moves a centre by 0.1 eV, or by 0.3 for an early metal's d and 0.7 for a metal's p."}, "notes": ["Our DFT code projects the states on free atoms' orbitals, made orthogonal by Löwdin's method, and our own script averages over energy, so counts and shares are approximate.", "A shell's centre is the mean energy of the middle 80% of its filled states, over all its element's atoms, and its marks are the means around their 10% and 90% points. Its count includes its share of the bonds, so a formally empty shell has one too.", "Energies are from the Fermi level, and states are counted down to −12 eV, or −17 for V 3d, Te 5s and Te 5p. A shell may have gaps between its marks, so its centre is a mean and needn't be a level. Weight in a distant band can pull a mark far out, and the centre too.", "Densities of states are of both spins, and are converged to about 5%, except beside narrow peaks and in dips. Those at the Fermi level are averaged over about 0.1 eV, so beside a steep edge they take in its tail.", "The rest of the states lies in shells that aren't named, such as most elements' outer s, or in no orbital, as between the atoms. Most metals' empty p shells aren't projected on, so their neighbours' counts and shares take in part of that weight.", "These states are calculated without spin–orbit coupling, which would split Te 5p.", "The remaining notes are on the crystal's structure and ground state.", "r²SCAN+rVV10 can give a metal moments that are too large, or that the real one lacks, and can choose the wrong order."], "structure": {"cell": {"a": 13.533, "b": 3.884, "c": 6.398, "beta": 113.75}, "sites": [["Pd", "2a", 0, 0, 0], ["V", "2a", 0.4866, 0, 0.5815], ["Te", "2a", 0.0982, 0, 0.4632], ["Te", "2a", 0.3899, 0, 0.1095], ["Te", "2a", 0.6423, 0, 0.98], ["Te", "2a", 0.8467, 0, 0.5663]], "relaxed_in": "r²SCAN+rVV10", "starting_structure": "a calculated one from the Alexandria database"}, "values": {"filled_shells": {"Pd 4d": {"electrons_per_atom": 9.2, "centre_eV": -3.98, "lower_mark_eV": -5.3, "upper_mark_eV": -2.3}, "V 3d": {"electrons_per_atom": 3.9, "centre_eV": -1.8, "lower_mark_eV": -4.6, "upper_mark_eV": -0.4}, "Te 5s": {"electrons_per_atom": 1.9, "centre_eV": -11.52, "lower_mark_eV": -12.6, "upper_mark_eV": -7.6}, "Te 5p": {"electrons_per_atom": 4.2, "centre_eV": -3.14, "lower_mark_eV": -5.4, "upper_mark_eV": -0.9}}, "states_at_the_fermi_level_per_eV_per_atom": 0.41, "mean_states_per_eV_per_atom_in_ranges_from_the_fermi_level": {"−1.5 to 0 eV": 0.61, "−0.3 to 0 eV": 0.36, "0 to 0.3 eV": 0.42, "0 to 1.5 eV": 0.65}, "shares_at_the_fermi_level_percent": {"Te 5p": 60, "V 3d": 18, "Pd 4d": 15, "Te 5s": 3, "the rest": 4}, "states_at_the_fermi_level_per_eV_per_atom_of_its_element": {"Pd 4d": 0.37, "V 3d": 0.44, "Te 5s": 0.018, "Te 5p": 0.37}}, "ground_state": {"method": "r²SCAN+rVV10", "program": "our DFT code", "energy_above_hull_meV_per_atom": 93, "magnetic_order": "antiferromagnetic"}, "notes_on_the_results": {"notes": ["Within 1.5 eV of the Fermi level the density of states, per eV and atom and averaged over about 0.1 eV, is highest (0.89) at +0.65 eV. It stays above half of that from +0.28 to +1.38 eV. Within 1.5 eV of the Fermi level it is lowest (0.33) at the upper end of that range."]}, "run_times": {"this_property": ["Our DFT code, r²SCAN+rVV10 single point with density of states (12 atoms, 162 k-points, 1,122-point k-mesh for the density of states, spin-polarised): 3.0 min on 16 vCPUs (AMD EPYC)."]}}